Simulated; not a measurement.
{"formula": "LiPuBr6", "space_group": "C2/m", "property": "Bader charges", "method": {"name": "r²SCAN+rVV10, with Bader's analysis of the density", "program": "our DFT code", "known_error": "In our tests on over 100 crystals, our DFT code's and VASP's mean charges of an element differed by 0.01 e in the median, and by about 0.3 e at most, in perchlorates, where our DFT code's match a calculation with all the electrons."}, "notes": ["A Bader charge is not an oxidation state: in a salt it's usually smaller, and in an alloy it also counts how the atoms share the space.", "Our own script averages the atoms' charges, and gives any maximum of the density on a bond between two like atoms of a non-metal or metalloid to those atoms.", "The values leave out spin–orbit coupling.", "The remaining notes are on the crystal's structure and ground state.", "A partly filled 5f shell has several states in r²SCAN, and a calculation can end in one that is up to 0.1 eV per atom above the lowest, with another gap and another ranking of the magnetic orders.", "r²SCAN puts the filled 5f levels of plutonium too high and the empty ones too low, so the real gap may be much wider than r²SCAN's, as it was by 1.5 to 2 eV in our tests of three dioxides.", "r²SCAN+rVV10 can choose the wrong magnetic order, or give one to a crystal that really has none."], "caution": "The crystal's structure or ground state is in some doubt; see the notes after the results.", "values": {"mean_charges_e": {"Li": 0.91, "Pu": 2.05, "Br": -0.49}, "mean_basin_volumes_Å3": {"Li": 3.9, "Pu": 18.0, "Br": 36.9}}, "structure": {"cell": {"a": 6.747, "b": 11.501, "c": 6.71, "beta": 110.48}, "sites": [["Li", "2a", 0, 0, 0], ["Pu", "2d", 0, 0.5, 0.5], ["Br", "4i", 0.2577, 0, 0.7381], ["Br", "8j", 0.2501, 0.1624, 0.2453]], "relaxed_in": "r²SCAN+rVV10", "starting_structure": "a calculated one from the Alexandria database"}, "ground_state": {"method": "r²SCAN+rVV10", "program": "our DFT code", "energy_above_hull_meV_per_atom": 84, "magnetic_order": "antiferromagnetic"}, "notes_on_the_results": {"notes": ["The remaining notes are on the crystal's structure and ground state.", "The ground state's moments on plutonium are the spins alone, without the orbital moments that spin–orbit coupling brings. The real moments on plutonium, and their order, may be quite different, or they may vanish."]}, "run_times": {"this_property": ["Our DFT code, r²SCAN+rVV10 single point with Bader charges (16 atoms, 96 k-points, spin-polarised): 2.1 min on 16 vCPUs (Intel Xeon)."]}}